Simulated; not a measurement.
{"formula": "Hg3CdS4", "space_group": "I-42m", "property": "point defect", "of": {"defect": "Hg on Cd's site"}, "method": {"name": "HSE06 supercell at one k-point, with the atoms held where r²SCAN+rVV10 left them after a search in PBEsol, and corrected for its size", "program": "VASP 6.6.1, with our DFT code for the band gap and the permittivities, and pydefect 0.10.1 for the correction", "known_error": "This sort of defect wasn't checked systematically, but donors' levels deeper than 0.1 eV were 0.3 eV from measured ones on average, and anion vacancies' 0.5 eV."}, "notes": ["An electron that might trap itself beside it wasn't sought. This Hg has no valence electron left to give once the defect's charge is 0, so at +2 the further holes are on the host's atoms, some of which may have formed a new bond. Only the nearest neighbours are listed, so longer bonds may be left out.", "The remaining notes are on the crystal's structure and ground state.", "The ground state's two gaps alone don't show whether spin–orbit coupling has inverted the bands."], "caution": "Some of these results are doubtful; see the notes after them.", "structure": {"cell": {"a": 5.883, "c": 11.767}, "sites": [["Hg", "2a", 0, 0, 0], ["Hg", "4d", 0, 0.5, 0.25], ["Cd", "2b", 0, 0, 0.5], ["S", "8i", 0.2484, 0.2484, 0.3758]], "relaxed_in": "r²SCAN+rVV10", "starting_structure": "a calculated one from the Alexandria database"}, "values": {"host_band_gap_eV": 0.82, "stable_charges": [2, 0], "transition_levels": [{"charges": "+2/0", "above_valence_band_eV": 0.05, "below_conduction_band_eV": 0.77}]}, "ground_state": {"method": "r²SCAN+rVV10", "program": "our DFT code", "energy_above_hull_meV_per_atom": 35, "magnetic_order": "none"}, "notes_on_the_results": {"notes": ["Charges from +2 to −2 were calculated, in a supercell of 48 atoms whose images lie 11.0 Å apart. There, at one mean-value k-point, away from Γ, VASP relaxed 14 defect structures with PBEsol, and then, with r²SCAN+rVV10, the best at each charge that the defect held. A relaxation stops, often at its first step in the second functional, once it is predicted to gain under 4 meV more in the first or 8 meV in the second, and that gain is counted. One that runs out of steps may have up to 50 meV left. The size correction (after Kumagai and Oba) uses a static permittivity of 18.3 to 18.4 by axis, from our DFT code's perturbation theory with r²SCAN. That functional gives this crystal a direct gap of only 0.24 eV, so the permittivity is a rough one, from a coarse k-mesh that avoids the points of high symmetry.", "VASP then ran HSE06 on two of the defect's structures and on the perfect cell, with the atoms held. Those are the states that were stable in r²SCAN or might become so, and the hybrid hasn't tested any other charge. The valence-band top is the perfect cell's highest level, moved by r²SCAN's step from its k-point to the true top, and the gap of 0.8 eV is HSE06's by our DFT code. These values leave out spin–orbit coupling, which narrows the ground state's gap by 0.05 eV.", "As the Fermi level rises through the gap, the defect's charge goes from +2 to 0. (+2/0) lies 0.05 eV above the valence-band top and 0.77 eV below the conduction-band bottom. It takes more than one electron at once (negative U), and there the charge +1 lies at most 0.05 eV higher (as 0 with a free hole). No negative state was found to be stable in the gap.", "Counting from the valence-band top, the study from r²SCAN+rVV10's energies, in the same gap, has no level in the gap.", "At a charge of 0, it has 4 S at 2.55 Å, where Cd had 4 S at 2.53 Å. At a charge of +2, it has 3 S at 2.37 to 2.89 Å, where Cd had 4 S at 2.53 Å (of which 1 S is now 2.94 Å away), and lies 1.1 Å off the site, and 2 S atoms have moved 1.0 to 1.1 Å off their sites.", "That near the valence-band top, and at so high a charge, (+2/0) may not lie in the gap at all, given the error of the correction for the cell's size.", "The remaining notes are on the crystal's structure and ground state.", "In r²SCAN+rVV10, a gap as narrow as this crystal's is often half the real one, or less."]}, "run_times": {"this_property": ["Our DFT code, r²SCAN single point, 2 runs (8 atoms): 7 s (200 k-points) and 10 s (75 k-points) on 4 vCPUs.", "Our DFT code, r²SCAN single point with band energies, 3 runs (8 atoms): from 7 s (147 k-points, bands at 3 k-points) to 22 s (147 k-points, bands at 70 k-points) on 4 vCPUs, summing to 37 s.", "Our DFT code, HSE06 single point (8 atoms, 75 k-points): 35 s on 16 vCPUs (AMD EPYC).", "Our DFT code, HSE06 single point with band energies (8 atoms, 75 k-points, bands at 3 k-points): 58 s on 16 vCPUs (AMD EPYC).", "Our DFT code, r²SCAN DFPT permittivity and Born charges with their ground state (8 atoms, 75 k-points): 9.1 min on 4 vCPUs (AMD EPYC).", "Our DFT code, r²SCAN DFPT Γ-point phonons with their ground state (8 atoms, 75 k-points): 7.1 min on 16 vCPUs (AMD EPYC).", "pydefect, finite-size charge corrections, 14 runs: 2 to 3 s each on 4 vCPUs (AMD EPYC), summing to 31 s.", "Its runs, timed or not, include those on the perfect crystal, and the semilocal search for the defect's structures."]}}